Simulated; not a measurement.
{"formula": "Ca2SnO2S2", "space_group": "C2/m", "property": "lattice thermal conductivity", "of": {"temperature_K": 600}, "method": {"name": "the phonons' Boltzmann equation with three-phonon, four-phonon and isotope scattering, and wave-like tunnelling between branches, on forces from r²SCAN", "program": "The DFT code, phono3py 4.13 and FourPhonon 1.3, with our own scripts for the force constants", "known_error": "In our test of r²SCAN near 300 K on 7 crystals with such strongly damped phonons, it was typically a factor of 1.4 from the measured value, and mostly too low."}, "notes": ["The crystal is taken as perfectly ordered, and any mixing of its elements on one kind of site, as in a solid solution, would usually lower the conductivity, and greatly if their masses differ widely.", "The conductivity is a mean over directions, for the perfect lattice as it is at 0 K, whether or not that survives to this temperature.", "The force constants were fitted to the forces in 206 randomly displaced supercells, with Born charges found by perturbation theory with r²SCAN.", "The strongest bonds set the cubic forces' share, which says little of a loosely held atom.", "The carriers' medians are weighted by the heat that each mode carries, and that of the free path needn't be the product of the other two. These medians follow whichever modes still carry the heat, so more scattering can raise them.", "Branches are counted from the lowest at each wavevector.", "The phonons' mesh has 1,710 wavevectors, and a listed mode's share of the heat is that of all its equivalent wavevectors together. The modes nearest Γ also stand for the longer waves that the mesh misses, so their shares, and those of the lowest frequencies, depend on the mesh. The four-phonon rates are sampled at random, so the lifetime and share of a mode that is scattered mostly that way can be far off.", "Tunnelling between branches is in the conductivity, and is left out of the shares of the heat and of the medians.", "Wavevectors q are in the reciprocal axes of the conventional cell.", "The values leave out spin–orbit coupling.", "The remaining notes are on the crystal's structure and ground state.", "The gap in r²SCAN is typically 20 to 30% too narrow, by our tests."], "caution": "Some of these results are doubtful; see the notes after them.", "values": {"conductivity_W_per_m_K": 1.9, "conductivity_by_axis_W_per_m_K": {"a": 1.8, "b": 2.4, "c": 1.7}, "principal_conductivities_W_per_m_K": [1.4, 1.9, 2.4], "isotopically_pure_conductivity_W_per_m_K": 1.9, "conductivity_in_100_nm_grains_W_per_m_K": 1.6, "conductivity_by_axis_within_one_100_nm_grain_W_per_m_K": {"a": 1.6, "b": 2.2, "c": 1.4}, "frequency_below_which_heat_is_carried_in_100_nm_grains_cm-1": {"50%": 74, "90%": 294}, "percent_of_heat_by_the_lowest_three_branches_in_100_nm_grains": 60, "lattice_thermal_diffusivity_mm2_per_s": 0.86, "isochoric_heat_capacity_MJ_per_m3_K": 2.19, "heat_carriers": {"median_free_path_nm": 6.0, "median_speed_km_per_s": 2.7, "median_lifetime_ps": 2.2, "percent_of_heat_capacity_that_carries_half_the_heat": 1.5}, "frequency_below_which_heat_is_carried_cm-1": {"50%": 62, "90%": 269}, "percent_of_heat_by_frequency_cm-1": {"0 to 50": 40, "50 to 100": 24, "100 to 150": 10, "150 to 200": 10, "200 to 250": 5, "250 to 300": 3, "300 to 350": 0, "350 to 400": 1, "400 to 450": 3, "over 450": 4}, "percent_of_heat_by_branch": {"1": 19, "2": 27, "3": 20, "4": 4, "5": 4, "6": 2, "7 to 21": 24}, "modes_that_carry_the_most_heat": [{"branch": 2, "at": "q = (0, 0, 1/9)", "equivalent_wavevectors": 2, "frequency_cm-1": 22, "speed_km_per_s": 3.5, "lifetime_ps": 58, "percent_of_heat": 3.5}, {"branch": 3, "at": "q = (1/5, 1/19, −1/9)", "equivalent_wavevectors": 4, "frequency_cm-1": 40, "speed_km_per_s": 5.3, "lifetime_ps": 9.6, "percent_of_heat": 2.1}, {"branch": 3, "at": "q = (1/5, 0, −1/9)", "equivalent_wavevectors": 2, "frequency_cm-1": 37, "speed_km_per_s": 5.8, "lifetime_ps": 12, "percent_of_heat": 2.0}, {"branch": 1, "at": "q = (0, 1/19, 1/9)", "equivalent_wavevectors": 4, "frequency_cm-1": 24, "speed_km_per_s": 2.9, "lifetime_ps": 30, "percent_of_heat": 2.0}, {"branch": 3, "at": "q = (1/5, 0, 0)", "equivalent_wavevectors": 2, "frequency_cm-1": 33, "speed_km_per_s": 5.0, "lifetime_ps": 14, "percent_of_heat": 1.7}, {"branch": 2, "at": "q = (1/5, 0, 0)", "equivalent_wavevectors": 2, "frequency_cm-1": 19, "speed_km_per_s": 3.7, "lifetime_ps": 20, "percent_of_heat": 1.4}, {"branch": 1, "at": "q = (1/5, 1/19, 0)", "equivalent_wavevectors": 4, "frequency_cm-1": 21, "speed_km_per_s": 3.5, "lifetime_ps": 13, "percent_of_heat": 1.3}, {"branch": 3, "at": "q = (0, 0, 1/9)", "equivalent_wavevectors": 2, "frequency_cm-1": 34, "speed_km_per_s": 5.2, "lifetime_ps": 9.3, "percent_of_heat": 1.2}], "heat_capacity_weighted_anharmonic_linewidth_percent_of_frequency": 6.4, "cubic_forces_at_classical_thermal_displacements_percent_of_harmonic": 25, "four_phonon_percent_of_heat_carrying_phonons_scattering": 20, "tunnelling_percent_of_conductivity": 18}, "structure": {"cell": {"a": 11.977, "b": 3.708, "c": 6.76, "beta": 122.36}, "sites": [["Ca", "4i", 0.1956, 0, 0.7405], ["Sn", "2a", 0, 0, 0], ["O", "4i", 0.1849, 0, 0.0724], ["S", "4i", 0.436, 0, 0.6849]], "relaxed_in": "r²SCAN", "starting_structure": "a calculated one from the Alexandria database"}, "ground_state": {"method": "r²SCAN", "program": "dft", "energy_above_hull_meV_per_atom": 64, "magnetic_order": "none"}, "notes_on_the_results": {"notes": ["The direction of the lowest principal value lies 21° from the normal to a and b.", "The conductivity would be 24% higher without four-phonon scattering, and 1% lower in the relaxation-time approximation.", "Our own correction for the longest sound waves, which phono3py's mesh samples poorly, gives 9% of the conductivity.", "The grains' walls are taken to scatter every phonon. The conductivity in grains includes 0.33 W/(m K) of tunnelling, which was calculated again with the walls' scattering added to the modes' widths. The values by axis within one grain include tunnelling.", "Tunnelling isn't calculated again for the mean values without four-phonon scattering and with one isotope of each element, but is held at 0.33 W/(m K).", "By the fitted force constants, the lowest optical mode at Γ is 114 cm⁻¹, moving the atoms mostly along b, with 53% of its kinetic energy on Sn and 37% on Ca; and the lowest mode of the waves that double the cell, at q = (1, 0, 1/2), is 41 cm⁻¹, with 48% of its kinetic energy on Sn, 22% on Ca and 22% on S. A mode can be low because its atoms are heavy, so these shares needn't show which atom is held most loosely.", "At 600 K its phonons are strongly damped. Heat then also shifts their frequencies, which is left out, and can change the value by a third or more.", "A separate calculation of its harmonic spectrum, by frozen waves, found no imaginary mode at its own wavevectors."]}, "run_times": {"this_property": ["Drawing of randomly displaced supercells: 1 s on 4 vCPUs (AMD EPYC).", "r²SCAN single point, 208 runs: from 6 s (21 atoms, 8 k-points) to 25 s (35 atoms, 8 k-points) on 4 vCPUs (AMD EPYC), summing to 44 min.", "r²SCAN single point, 2 runs (35 atoms, 18 k-points): 10 to 14 s each on 16 vCPUs (AMD EPYC).", "r²SCAN DFPT permittivity and Born charges with their ground state (7 atoms, 135 k-points, further k-points of its own for the field's response): 13 s on 16 vCPUs (AMD EPYC).", "phono3py and FourPhonon, phonon Boltzmann transport with three-phonon scattering and randomly sampled four-phonon processes, after a fit of force constants to given forces (7 atoms, 1,710 three-phonon q-points): 5.8 min on 16 vCPUs (AMD EPYC).", "Together these used 4.7 vCPU-hours."]}}